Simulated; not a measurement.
{"formula": "NiMn3Sn2(PO4)6", "space_group": "P1", "property": "refractive index and optical absorption", "method": {"name": "r²SCAN+U by independent particles, moved to HSE06's gap, without excitons, local fields, phonons or spin–orbit coupling", "program": "dft", "known_error": "We have no test on magnets, and in our tests on 54 other crystals with direct gaps over 1.2 eV, it missed the refractive index measured below the gap by 3% on average."}, "notes": ["HSE06 can hold up moments and open a false gap in a compound that is really a metal, as many with one d electron or a mixed valence are.", "The onsets share the error of HSE06's gap. In our tests on 44 magnetic insulators of 3d metals, HSE06 missed the measured gap, mostly an edge of absorption, by 0.7 eV on average, and was usually too wide.", "The remaining notes are on the crystal's structure and ground state.", "In our tests on oxides, the gap in r²SCAN with a U missed measured ones by 0.5 eV on average, and was about as often too wide as too narrow.", "r²SCAN+U can choose the wrong magnetic order, or give one to a crystal that really has none.", "With a U, an order of the d orbitals can distort a crystal far more than it really does."], "caution": "Some of these results are doubtful; see the notes after them.", "values": {"refractive_index_at_long_wavelengths": 1.9, "electronic_permittivity": 3.62, "refractive_index_at_589_nm": 1.18, "refractive_index_at_589_nm_by_polarisation": {"at 54° from b": 0.75, "at 13° from a": 1.0, "at 42° from b": 1.78}, "birefringence_at_long_wavelengths": 0.254, "birefringence_at_589_nm": 1.025, "abbe_number": null, "onset_of_direct_absorption_at_1_per_μm_eV": 1.55, "onset_above_band_gap_eV": 0.04, "onset_of_direct_absorption_at_10_per_μm_eV": 1.78, "direct_absorption_at_589_nm_per_μm": 8.6, "efficiency_of_an_ideal_solar_cell_0.5_μm_thick_by_direct_absorption_percent": 22.6}, "structure": {"cell": {"a": 8.301, "b": 8.436, "c": 8.547, "alpha": 61.14, "beta": 62.31, "gamma": 62.08}, "sites": [["Ni", "1a", 0, 0, 0], ["Mn", "1a", 0.3121, 0.2892, 0.2994], ["Mn", "1a", 0.5038, 0.4938, 0.4952], ["Mn", "1a", 0.7977, 0.793, 0.7981], ["Sn", "1a", 0.1506, 0.1449, 0.1477], ["Sn", "1a", 0.6505, 0.6431, 0.6471], ["P", "1a", 0.1026, 0.6904, 0.3919], ["P", "1a", 0.1946, 0.6031, 0.8989], ["P", "1a", 0.399, 0.0907, 0.7008], ["P", "1a", 0.6011, 0.8896, 0.1983], ["P", "1a", 0.7059, 0.3923, 0.0878], ["P", "1a", 0.8995, 0.1907, 0.5991], ["O", "1a", 0.0444, 0.2077, 0.3971], ["O", "1a", 0.0478, 0.6488, 0.812], ["O", "1a", 0.088, 0.8965, 0.2451], ["O", "1a", 0.1378, 0.5454, 0.319], ["O", "1a", 0.1558, 0.751, 0.9698], ["O", "1a", 0.2066, 0.3968, 0.0465], ["O", "1a", 0.2553, 0.0741, 0.9023], ["O", "1a", 0.2568, 0.6423, 0.4715], ["O", "1a", 0.33, 0.1074, 0.559], ["O", "1a", 0.3956, 0.042, 0.2162], ["O", "1a", 0.4021, 0.5801, 0.7508], ["O", "1a", 0.4696, 0.2529, 0.6446], ["O", "1a", 0.5617, 0.3254, 0.0999], ["O", "1a", 0.5641, 0.889, 0.7207], ["O", "1a", 0.5763, 0.7295, 0.4046], ["O", "1a", 0.6396, 0.8151, 0.0534], ["O", "1a", 0.6581, 0.457, 0.2435], ["O", "1a", 0.7308, 0.5553, 0.8855], ["O", "1a", 0.7357, 0.3954, 0.5767], ["O", "1a", 0.7507, 0.9566, 0.1747], ["O", "1a", 0.8218, 0.0366, 0.6483], ["O", "1a", 0.8976, 0.7103, 0.5422], ["O", "1a", 0.9112, 0.2413, 0.071], ["O", "1a", 0.9656, 0.1669, 0.7463]], "relaxed_in": "r²SCAN+U (U = 2.4 eV on Ni and 1.7 eV on Mn)", "starting_structure": "a calculated one from the Alexandria database"}, "ground_state": {"method": "r²SCAN+U", "program": "dft", "energy_above_hull_meV_per_atom": 109, "magnetic_order": "antiferromagnetic", "kind_of_order_is_decided_in_this_method": false}, "notes_on_the_results": {"notes": ["Every transition is moved up by 1.14 eV, which makes the least direct gap 1.54 eV, as in HSE06. The band gap in HSE06 is 1.52 eV, and without phonons nothing is absorbed between the two.", "The transition across r²SCAN+U's least direct gap is forbidden or nearly so: its Kane energy 2|p|²/m is under 0.01 eV. No transition at that point up to 3.0 eV higher has a mean Kane energy of 1 eV.", "Some polarisation reaches 1 per μm at 1.54 eV, and at 3.15 eV all of them do, a spread of 1.61 eV. The first polarisation lies nearly perpendicular to the ac plane and the last at 32° from c, 71° apart. In between, the strongest absorption falls back to 0.08 per μm, at 2.28 eV.", "Up to 9 eV, the mean ε₂, smoothed by 0.1 eV, has peaks of 3.3 at 1.9 eV, 0.91 at 3.2 eV, 0.82 at 3.9 eV and 1.5 at 7.7 eV.", "Light of 589 nm lies above the direct gap, so the index there is the real part of a complex one, which we haven't tested and which can change fast with the wavelength. The mean index rises by 0.0362 from 656 to 486 nm, for an Abbe number of 5.0, which doesn't count, since the crystal absorbs at or near those wavelengths.", "The mean indices, the absorption, its onsets and the efficiency are from n and k averaged over the three principal polarisations, whose permittivities are the eigenvalues of the complex tensor. The electronic permittivity is the mean of those eigenvalues in the static limit, and so needn't be the mean index squared. At 589 nm the three polarisations have indices of 0.76, 0.99 and 1.78, and coefficients 4πk/λ of 17, 8.5 and 0.01 per μm. The onsets that are given for single polarisations are for linear ones, which needn't be these. Where the polarisations differ much, a real film or powder can be far from their mean, depending on its grains' size and orientation. Strong transitions at lower photon energies push at least one polarisation's ε₁ near or below zero there. Local fields and those transitions' lifetimes would move and weaken that resonance, so the values at this wavelength are only rough.", "Sunlight (AM1.5G) offers 28.5 mA/cm² above the band gap of 1.52 eV, of which a film 500 nm thick on a mirror, with no reflection at its front, absorbs 20.3. With only the radiative loss of a perfect absorber with that gap, a film's efficiency would be 22.6%. That is as uncertain as the absorption near the edge.", "The shift exceeds the gap that it corrects, so the strength of the absorption near the edge is uncertain. Where that absorption is strong, the index is uncertain too, even at long wavelengths. In a magnet one shift for all transitions is crude, and those within an ion's own shell, which colour many such crystals, are missing.", "The remaining notes are on the crystal's structure and ground state.", "The crystal's relaxation began in space group R3 with 36 atoms in the primitive cell, and didn't keep that symmetry."]}, "run_times": {"this_property": ["HSE06 single point with band energies (72 atoms, 6 k-points, bands at 7 k-points, spin-polarised): 3.0 min on 32 vCPUs (AMD EPYC).", "r²SCAN+U single point with independent-particle optics (72 atoms, 72 k-points, 36-point k-mesh for the optics, 502 bands, k·p interpolation between the k-points, spin-polarised): 5.8 min on 32 vCPUs (AMD EPYC).", "r²SCAN+U single point with independent-particle optics (72 atoms, 72 k-points, 1 k-point for the optics, 121 empty bands, spin-polarised): 17 min on 16 vCPUs (AMD EPYC).", "Together these used 9.4 vCPU-hours."]}}